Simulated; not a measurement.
{"series": "Core levels after adsorption of AlI3 on the metals, nitrides and oxides that meet in selective deposition", "what_changes": "the surface", "about": "These values are gathered from the members' own records, and the series may have further members that aren't given here. A pair of members is compared in the methods that have both. The methods disagree on it if two put it in opposite orders, each by more than any stated margin, and it's otherwise too close to tell if one is within that margin. Signs are counted likewise. A percentage is null where the mean size is within the margin. Agreement between methods doesn't show that they're right.", "quantities": [{"quantity": "Al 2p3/2 binding energy from the clean face's vacuum level, in eV", "methods_and_checks": ["Plane-wave PAW DFT in VASP 6.6.1, as the difference of total energies with and without a core hole, corrected on a surface for the hole's periodic images. Each functional takes the same structure, which r²SCAN+rVV10 in our DFT code relaxed, mostly from a learned potential's proposal. Each element's binding energies are tied to one measured line, so the functionals' agreement on their size shows little, and it's their changes between members that test them. The runs have a frozen core, and on our test molecules r²SCAN's 2p shifts of Al, Si, P and S were on average 6 to 7% larger than all-electron PySCF's, by up to 0.6 eV, and some metals' were off by as large a share or more. A small shift whose initial- and final-state parts nearly cancel can be off by a larger one. A member with unlike atoms of an element gives the sort that its note names. Unless the quantity names an element, that atom can be of another element from one member to the next, as the one that binds comes first. Outside metals each face has its own zero, its vacuum level, so a change of binding energy between faces includes that of their potentials, and spectra wouldn't show it as it stands. Members can differ in their site and coverage, and their own records have the known errors."], "members": [{"member": "hydroxylated α-Al₂O₃(0001), with 15.3 bridging OH per nm²", "note": "2p3/2 of Al in AlI3, bonded to 3 I, and to 3 O of the surface; its sort is unchecked against measurements", "r²SCAN": 78.82, "HSE06": 78.79, "PBEsol": 78.58}, {"member": "α-cristobalite SiO₂(101) with 4.9 single silanols per nm²", "note": "2p3/2 of Al in AlI3, bonded to 3 I, and to O of the surface; its sort is unchecked against measurements", "r²SCAN": 80.88, "HSE06": 80.87, "PBEsol": 80.67}], "agreement": {"margin": 0.1, "all methods": {"on_each_member's_sign": {"agree": 2, "disagree": 0}, "on_each_pair's_order": {"agree": 1, "disagree": 0}}, "HSE06 against r²SCAN": {"on_each_member's_sign": {"agree": 2, "disagree": 0}, "on_each_pair's_order": {"agree": 1, "disagree": 0}, "mean_difference": -0.02, "mean_absolute_difference_as_percent_of_the_mean_size": 0.0, "mean_absolute_difference_in_changes_between_members_as_percent_of_their_mean_size": 1.0}, "PBEsol against r²SCAN": {"on_each_member's_sign": {"agree": 2, "disagree": 0}, "on_each_pair's_order": {"agree": 1, "disagree": 0}, "mean_difference": -0.225, "mean_absolute_difference_as_percent_of_the_mean_size": 0.3, "mean_absolute_difference_in_changes_between_members_as_percent_of_their_mean_size": 1.5}}}, {"quantity": "shift from free AlI3's Al bonded to 3 I, in eV", "methods_and_checks": ["Plane-wave PAW DFT in VASP 6.6.1, as the difference of total energies with and without a core hole, corrected on a surface for the hole's periodic images. Each functional takes the same structure, which r²SCAN+rVV10 in our DFT code relaxed, mostly from a learned potential's proposal. Each element's binding energies are tied to one measured line, so the functionals' agreement on their size shows little, and it's their changes between members that test them. The runs have a frozen core, and on our test molecules r²SCAN's 2p shifts of Al, Si, P and S were on average 6 to 7% larger than all-electron PySCF's, by up to 0.6 eV, and some metals' were off by as large a share or more. A small shift whose initial- and final-state parts nearly cancel can be off by a larger one. A member with unlike atoms of an element gives the sort that its note names. Unless the quantity names an element, that atom can be of another element from one member to the next, as the one that binds comes first. Outside metals each face has its own zero, its vacuum level, so a change of binding energy between faces includes that of their potentials, and spectra wouldn't show it as it stands. Members can differ in their site and coverage, and their own records have the known errors."], "members": [{"member": "hydroxylated α-Al₂O₃(0001), with 15.3 bridging OH per nm²", "note": "2p3/2 of Al in AlI3, bonded to 3 I, and to 3 O of the surface; counted from free AlI3's Al bonded to 3 I; its sort is unchecked against measurements", "r²SCAN": -2.85, "HSE06": -2.93, "PBEsol": -2.93}, {"member": "α-cristobalite SiO₂(101) with 4.9 single silanols per nm²", "note": "2p3/2 of Al in AlI3, bonded to 3 I, and to O of the surface; counted from free AlI3's Al bonded to 3 I; its sort is unchecked against measurements", "r²SCAN": -0.79, "HSE06": -0.85, "PBEsol": -0.84}], "agreement": {"margin": 0.1, "all methods": {"on_each_member's_sign": {"agree": 2, "disagree": 0}, "on_each_pair's_order": {"agree": 1, "disagree": 0}}, "HSE06 against r²SCAN": {"on_each_member's_sign": {"agree": 2, "disagree": 0}, "on_each_pair's_order": {"agree": 1, "disagree": 0}, "mean_difference": -0.07, "mean_absolute_difference_as_percent_of_the_mean_size": 3.8, "mean_absolute_difference_in_changes_between_members_as_percent_of_their_mean_size": 1.0}, "PBEsol against r²SCAN": {"on_each_member's_sign": {"agree": 2, "disagree": 0}, "on_each_pair's_order": {"agree": 1, "disagree": 0}, "mean_difference": -0.065, "mean_absolute_difference_as_percent_of_the_mean_size": 3.6, "mean_absolute_difference_in_changes_between_members_as_percent_of_their_mean_size": 1.5}}}, {"quantity": "I 3d5/2 binding energy from the clean face's vacuum level, in eV", "methods_and_checks": ["Plane-wave PAW DFT in VASP 6.6.1, as the difference of total energies with and without a core hole, corrected on a surface for the hole's periodic images. Each functional takes the same structure, which r²SCAN+rVV10 in our DFT code relaxed, mostly from a learned potential's proposal. Each element's binding energies are tied to one measured line, so the functionals' agreement on their size shows little, and it's their changes between members that test them. The runs have a frozen core, and on our test molecules r²SCAN's 2p shifts of Al, Si, P and S were on average 6 to 7% larger than all-electron PySCF's, by up to 0.6 eV, and some metals' were off by as large a share or more. A small shift whose initial- and final-state parts nearly cancel can be off by a larger one. A member with unlike atoms of an element gives the sort that its note names. Unless the quantity names an element, that atom can be of another element from one member to the next, as the one that binds comes first. Outside metals each face has its own zero, its vacuum level, so a change of binding energy between faces includes that of their potentials, and spectra wouldn't show it as it stands. Members can differ in their site and coverage, and their own records have the known errors."], "members": [{"member": "hydroxylated α-Al₂O₃(0001), with 15.3 bridging OH per nm²", "note": "3d5/2 of I in AlI3, bonded to Al; its sort is unchecked against measurements", "r²SCAN": 622.73, "HSE06": 622.7, "PBEsol": 622.86}, {"member": "α-cristobalite SiO₂(101) with 4.9 single silanols per nm²", "note": "3d5/2 of I in AlI3, bonded to Al; its sort is unchecked against measurements", "r²SCAN": 625.63, "HSE06": 625.65, "PBEsol": 625.66}], "agreement": {"margin": 0.1, "all methods": {"on_each_member's_sign": {"agree": 2, "disagree": 0}, "on_each_pair's_order": {"agree": 1, "disagree": 0}}, "HSE06 against r²SCAN": {"on_each_member's_sign": {"agree": 2, "disagree": 0}, "on_each_pair's_order": {"agree": 1, "disagree": 0}, "mean_difference": -0.005, "mean_absolute_difference_as_percent_of_the_mean_size": 0.0, "mean_absolute_difference_in_changes_between_members_as_percent_of_their_mean_size": 1.7}, "PBEsol against r²SCAN": {"on_each_member's_sign": {"agree": 2, "disagree": 0}, "on_each_pair's_order": {"agree": 1, "disagree": 0}, "mean_difference": 0.08, "mean_absolute_difference_as_percent_of_the_mean_size": 0.0, "mean_absolute_difference_in_changes_between_members_as_percent_of_their_mean_size": 3.4}}}, {"quantity": "shift from free AlI3's I bonded to Al, in eV", "methods_and_checks": ["Plane-wave PAW DFT in VASP 6.6.1, as the difference of total energies with and without a core hole, corrected on a surface for the hole's periodic images. Each functional takes the same structure, which r²SCAN+rVV10 in our DFT code relaxed, mostly from a learned potential's proposal. Each element's binding energies are tied to one measured line, so the functionals' agreement on their size shows little, and it's their changes between members that test them. The runs have a frozen core, and on our test molecules r²SCAN's 2p shifts of Al, Si, P and S were on average 6 to 7% larger than all-electron PySCF's, by up to 0.6 eV, and some metals' were off by as large a share or more. A small shift whose initial- and final-state parts nearly cancel can be off by a larger one. A member with unlike atoms of an element gives the sort that its note names. Unless the quantity names an element, that atom can be of another element from one member to the next, as the one that binds comes first. Outside metals each face has its own zero, its vacuum level, so a change of binding energy between faces includes that of their potentials, and spectra wouldn't show it as it stands. Members can differ in their site and coverage, and their own records have the known errors."], "members": [{"member": "hydroxylated α-Al₂O₃(0001), with 15.3 bridging OH per nm²", "note": "3d5/2 of I in AlI3, bonded to Al; counted from free AlI3's I bonded to Al; its sort is unchecked against measurements", "r²SCAN": -3.82, "HSE06": -3.87, "PBEsol": -3.71}, {"member": "α-cristobalite SiO₂(101) with 4.9 single silanols per nm²", "note": "3d5/2 of I in AlI3, bonded to Al; counted from free AlI3's I bonded to Al; its sort is unchecked against measurements", "r²SCAN": -0.91, "HSE06": -0.92, "PBEsol": -0.91}], "agreement": {"margin": 0.1, "all methods": {"on_each_member's_sign": {"agree": 2, "disagree": 0}, "on_each_pair's_order": {"agree": 1, "disagree": 0}}, "HSE06 against r²SCAN": {"on_each_member's_sign": {"agree": 2, "disagree": 0}, "on_each_pair's_order": {"agree": 1, "disagree": 0}, "mean_difference": -0.03, "mean_absolute_difference_as_percent_of_the_mean_size": 1.3, "mean_absolute_difference_in_changes_between_members_as_percent_of_their_mean_size": 1.4}, "PBEsol against r²SCAN": {"on_each_member's_sign": {"agree": 2, "disagree": 0}, "on_each_pair's_order": {"agree": 1, "disagree": 0}, "mean_difference": 0.055, "mean_absolute_difference_as_percent_of_the_mean_size": 2.3, "mean_absolute_difference_in_changes_between_members_as_percent_of_their_mean_size": 3.8}}}, {"quantity": "shift from the substrate's own line, of a surface atom that the species has changed, in eV", "methods_and_checks": ["Plane-wave PAW DFT in VASP 6.6.1, as the difference of total energies with and without a core hole, corrected on a surface for the hole's periodic images. Each functional takes the same structure, which r²SCAN+rVV10 in our DFT code relaxed, mostly from a learned potential's proposal. Each element's binding energies are tied to one measured line, so the functionals' agreement on their size shows little, and it's their changes between members that test them. The runs have a frozen core, and on our test molecules r²SCAN's 2p shifts of Al, Si, P and S were on average 6 to 7% larger than all-electron PySCF's, by up to 0.6 eV, and some metals' were off by as large a share or more. A small shift whose initial- and final-state parts nearly cancel can be off by a larger one. A member with unlike atoms of an element gives the sort that its note names. Unless the quantity names an element, that atom can be of another element from one member to the next, as the one that binds comes first. Outside metals each face has its own zero, its vacuum level, so a change of binding energy between faces includes that of their potentials, and spectra wouldn't show it as it stands. Members can differ in their site and coverage, and their own records have the known errors."], "members": [{"member": "hydroxylated α-Al₂O₃(0001), with 15.3 bridging OH per nm²", "note": "1s of surface O bonded to H and 2 Al, and to Al of the species; its sort is unchecked against measurements", "r²SCAN": 2.06, "HSE06": 2.06, "PBEsol": 1.91}, {"member": "α-cristobalite SiO₂(101) with 4.9 single silanols per nm²", "note": "1s of surface O bonded to H and Si, and to Al of the species; its sort is unchecked against measurements", "r²SCAN": 1.9, "HSE06": 1.92, "PBEsol": 1.8}], "agreement": {"margin": 0.1, "all methods": {"on_each_member's_sign": {"agree": 2, "disagree": 0}, "on_each_pair's_order": {"agree": 1, "disagree": 0}}, "HSE06 against r²SCAN": {"on_each_member's_sign": {"agree": 2, "disagree": 0}, "on_each_pair's_order": {"agree": 1, "disagree": 0}, "mean_difference": 0.01, "mean_absolute_difference_as_percent_of_the_mean_size": 0.5, "mean_absolute_difference_in_changes_between_members_as_percent_of_their_mean_size": 12.5}, "PBEsol against r²SCAN": {"on_each_member's_sign": {"agree": 2, "disagree": 0}, "on_each_pair's_order": {"agree": 1, "disagree": 0}, "mean_difference": -0.125, "mean_absolute_difference_as_percent_of_the_mean_size": 6.3, "mean_absolute_difference_in_changes_between_members_as_percent_of_their_mean_size": 31.3}}}]}